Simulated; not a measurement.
{"formula": "Pr7Co6Al7", "space_group": "P4/mbm", "property": "magnetic moments under pressure", "method": {"name": "r²SCAN, from cells of slightly less and more volume with the shape and atoms relaxed, at 0 K", "program": "our DFT code", "known_error": "In our tests of r²SCAN on three strongly magnetic metals, the net moment's fall with pressure was within 12% of the measured one in two of them, but three times too small in YFe₂, and in 29 crystals whose d ln m/d ln V was 1 or more, another meta-GGA found no magnetic order in half, and typically differed by a factor of two in the rest; none of those tests used our PAW files with 4f in the core."}, "notes": ["The remaining notes are on the crystal's structure and ground state.", "Pr is calculated as trivalent, with its 4f electrons held in the core, so their moment and levels are left out. Its PAW file is pslibrary's, regenerated with an added f projector that was set by agreement with VASP.", "r²SCAN puts the magnetic metals Cr, Fe and Co too low in energy beside many of their compounds, so one that has been made can seem unstable, most of all where that element is among its competing phases.", "r²SCAN can give a metal moments that are too large, or that the real one lacks, and can choose the wrong order."], "caution": "The crystal's structure or ground state is in some doubt; see the notes after the results.", "values": {"log_moment_slope_with_log_volume": 4.11, "hydrostatic_bulk_modulus_GPa": 68.9}, "structure": {"cell": {"a": 13.943, "c": 4.213}, "sites": [["Pr", "2a", 0, 0, 0], ["Pr", "4h", 0.133, 0.633, 0.5], ["Pr", "8i", 0.0451, 0.2613, 0], ["Co", "4h", 0.4272, 0.9272, 0.5], ["Co", "8i", 0.169, 0.7879, 0], ["Al", "2d", 0, 0.5, 0], ["Al", "4h", 0.2876, 0.7876, 0.5], ["Al", "8j", 0.1017, 0.8602, 0.5]], "relaxed_in": "r²SCAN", "starting_structure": "a measured one from the Crystallography Open Database"}, "ground_state": {"method": "r²SCAN", "program": "our DFT code", "energy_above_hull_meV_per_atom": 84, "magnetic_order_without_4f_moments": "antiferromagnetic"}, "notes_on_the_results": {"notes": ["With 2% less and more volume (steps of 0.02 in ln V), and the shape and atoms relaxed, in the same magnetic order, the pressure changes by +1.45 and −1.31 GPa, which is a bulk modulus of 68.9 GPa. Each 1% of volume changes a by 0.41% and c by 0.19%.", "The integral of the spin density's size, which is 0.44 μB per atom, changes by −8.15% when squeezed and by +8.28% when stretched, so d ln m/d ln V is 4.11.", "The remaining notes are on the crystal's structure and ground state.", "In its magnetic order, a distortion shifts atoms by up to 0.02 Å, which is averaged out in the structure that is given."]}, "run_times": {"this_property": ["Our DFT code, r²SCAN relaxation in a fixed cell, 9 runs (80 atoms, 54 k-points, spin-polarised): from 4.4 min (2 steps) to 18 min (5 steps) on 16 vCPUs, summing to 1.7 h."]}}